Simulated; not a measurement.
{"material": "amorphous SiO₂/largely crystalline HfO₂ with an oxide layer of 50% Mo and 50% Tm", "family": "dipole layers between amorphous silica and largely crystalline hafnia", "design": {"dopant": "Mo", "codopant": "Tm", "share": 50}, "added_cations_1e14_per_cm2": {"Mo": 3.63, "Tm": 3.63}, "method": "Learned potentials made this structure. NEP89 quenched the two films, and PET-MAD relaxed them, and then, with every mass set to 25 u, melted the middle of the stack at 5000 K, held it at 3200 K for 4.5 ps, cooled it to 1400 K in 9 ps and then to 100 K, and relaxed it. r²SCAN in our DFT code at 500 eV (PAW, Γ point, dipole correction) then relaxed it for up to 12 steps, towards 0.12 eV/Å. Atoms tagged 0 stayed where the potentials put them, and those tagged 2 moved as one body. The undoped stacks' and crystalline oxides' values were calculated beforehand in our DFT code, with the same PAW files. A threshold shift is the vacuum step of a blank, which is the same stack with a layer of HfO₂, less this stack's. The learned potential is poor for open 4f shells, so it melted Lu in place of Tm, and only the DFT relaxation tells the two apart. There Tm is trivalent, with its 4f electrons held in the core, so their levels are left out of the gap.", "check_against_measurements": "This method missed its check: for six elements, differences between mean shifts were 0.32 V off, where 0.25 was allowed and predicting no change gives 0.44. That supports a large change's direction, and not its size. The other quantities are unchecked. No measured shift was compared for Mo. No measured shift was compared for Tm.", "limits": "There is no silicon channel, gate metal or fixed charge, and the layer was put at the interface by hand. The potentials have no explicit long-range electrostatics. PET-MAD's energies favour large dipoles more than r²SCAN's do, so it probably exaggerates differences between layers. The slab's free faces can set its gap. The melt's height is fixed by an assumed volume for each oxide, which the added thickness mostly repeats.", "note": "This is one small glass. Its step scatters from glass to glass by 0.6 to 1.2 V, depending on the layer, so only the mean of many is a prediction. A state's shares are as our DFT code divides it among the atoms, and another division would give other shares.", "caution": "Some of these results are doubtful; see the notes after them.", "zero_of_the_shifts": "The blank only adds HfO₂ to HfO₂, which should shift nothing, yet its vacuum step lies 0.26 ± 0.05 V from that of the stack with no layer, for an unknown cause. So the zero of these shifts is unsure by about that much, and those from the blank were mostly more negative than the measured ones. This layer's mean shift is negative from the blank and positive from the stack with no layer, so the calculation doesn't show which way it moves a threshold.", "threshold_shift_of_all_cells_V": {"mean": -0.023, "standard_error": 0.073, "cells": 126, "mean_from_the_stack_with_no_layer": 0.239}, "r2SCAN": {"vacuum_step_hafnia_less_silica_eV": -1.028, "slab_gap_eV": 1.934, "highest_filled_state_shares": {"O": 0.95, "Si": 0.0, "Hf": 0.04, "Tm": 0.0, "Mo": 0.0}, "lowest_empty_state_shares": {"O": 0.37, "Si": 0.02, "Hf": 0.01, "Tm": 0.01, "Mo": 0.6}, "threshold_shift_V": -0.867, "largest_force_left_eV_per_angstrom": 0.085, "dopants": {"Mo": {"effective_coordination_number": 4.06, "oxygen_bond_angstrom": 1.792, "share_of_its_oxygens_on_Si": 0.39, "share_of_its_oxygens_on_Hf": 0.39}, "Tm": {"effective_coordination_number": 6.06, "oxygen_bond_angstrom": 2.205, "share_of_its_oxygens_on_Si": 0.08, "share_of_its_oxygens_on_Hf": 0.83}}, "Si_O_Si_bridges": 43, "oxygens_on_one_Si": 10, "O_O_bonds": 0}, "structure_from_the_learned_potentials": {"cell_angstrom": [10.5, 10.5, 30.0], "elements": "O O O O Si Si O Si Si Si Si O O Si O O O O Si O O O Si O O O Si Si O Si Si Si Si O O O O Si O O O Si O Si O O O O Si O O O O O O Si Si O Si O O O O O Si O O O O Si O O Hf O O O O O O O O O O O O O O Hf O Hf O Hf O O Hf O O O O O Hf Hf O Hf O O O O O Hf O Hf Hf Hf O Hf O Hf O Hf O O O O O O Hf Hf Hf O Hf O O O Hf Hf Hf O O O O Hf Hf O Tm Tm O Mo O O O O Tm Tm Mo O O Mo O O O O O Mo O O O O O O", "tags": "11100110101111110100100100100100010101110111101110000011010011101010010111211112112221122211221212112121222222211222121212121112221211212112111211111111111111111111111111", "positions_angstrom": [[1.596, 3.504, 10.64], [2.492, 6.024, 13.032], [2.214, 1.163, 15.241], [1.158, 9.436, 7.278], [10.282, 9.322, 8.084], [6.174, 6.824, 12.496], [1.728, 1.977, 12.604], [3.871, 9.848, 6.592], [9.493, 4.182, 14.17], [7.702, 5.45, 6.543], [3.691, 0.288, 9.478], [3.905, 6.388, 10.684], [3.042, 3.672, 14.587], [9.017, 7.169, 14.024], [9.626, 0.114, 13.858], [9.517, 3.727, 12.608], [6.388, 6.367, 6.344], [10.403, 1.43, 10.691], [8.786, 3.986, 8.936], [4.925, 8.612, 6.422], [10.199, 4.659, 9.28], [4.45, 1.598, 8.913], [5.206, 7.167, 7.105], [8.653, 10.078, 11.481], [5.641, 7.363, 8.67], [8.546, 9.056, 5.504], [2.591, 6.71, 11.607], [4.771, 2.083, 7.4], [7.656, 3.997, 5.809], [1.175, 4.866, 9.863], [1.164, 9.407, 5.666], [3.706, 4.853, 8.0], [9.131, 0.048, 5.907], [4.982, 4.867, 9.042], [3.899, 6.18, 7.064], [8.141, 3.383, 10.291], [9.299, 10.493, 7.536], [8.145, 3.21, 11.878], [7.14, 10.029, 13.829], [5.328, 5.706, 13.385], [9.624, 7.906, 7.623], [10.165, 10.318, 10.916], [1.279, 6.198, 10.76], [8.29, 0.262, 12.916], [4.47, 10.007, 10.655], [0.422, 7.996, 5.258], [2.344, 0.926, 10.151], [6.464, 6.322, 10.968], [5.282, 6.261, 9.846], [3.931, 3.467, 7.168], [6.352, 2.299, 7.268], [4.395, 0.877, 6.357], [0.125, 0.099, 5.2], [2.744, 9.601, 5.407], [0.759, 9.951, 12.041], [1.424, 1.958, 10.959], [9.46, 7.758, 5.988], [9.895, 8.06, 13.031], [7.792, 2.586, 6.614], [8.871, 6.288, 5.767], [6.988, 4.172, 12.47], [7.837, 1.751, 12.508], [7.546, 6.965, 13.388], [8.246, 1.367, 5.625], [4.093, 9.198, 12.032], [8.867, 2.793, 7.825], [0.149, 8.993, 17.724], [2.251, 5.004, 8.699], [7.91, 5.144, 8.149], [0.211, 9.407, 13.462], [3.472, 9.816, 8.18], [10.451, 9.401, 9.654], [3.934, 0.921, 17.504], [2.753, 8.317, 11.739], [1.426, 9.507, 24.797], [7.147, 9.318, 16.92], [8.29, 6.345, 17.326], [9.115, 7.996, 15.436], [3.168, 6.028, 21.129], [6.668, 6.008, 24.8], [2.712, 0.722, 19.199], [5.556, 2.641, 14.146], [1.74, 7.756, 22.98], [9.484, 9.512, 24.747], [9.48, 6.016, 24.755], [0.254, 9.829, 20.359], [3.096, 2.64, 21.165], [5.521, 0.759, 24.368], [4.271, 4.266, 22.787], [8.113, 6.012, 23.278], [8.033, 3.86, 14.86], [4.486, 7.7, 20.621], [4.271, 0.759, 22.782], [6.996, 4.261, 22.984], [9.346, 0.788, 20.665], [6.995, 0.76, 22.984], [0.69, 4.659, 19.521], [4.227, 6.019, 24.745], [9.738, 5.749, 14.309], [3.01, 9.329, 21.011], [5.525, 4.26, 24.372], [9.734, 7.975, 20.7], [6.995, 7.761, 22.986], [4.577, 4.418, 20.743], [1.744, 0.759, 22.98], [9.523, 0.76, 22.794], [9.482, 2.51, 24.749], [6.67, 9.511, 24.8], [1.741, 4.263, 22.974], [2.859, 9.508, 23.264], [4.228, 9.511, 24.737], [1.866, 9.273, 19.108], [3.151, 9.517, 15.083], [0.278, 0.758, 24.375], [9.522, 4.263, 22.795], [5.52, 7.76, 24.372], [5.382, 4.853, 15.69], [0.279, 4.259, 24.376], [3.795, 10.163, 13.265], [0.276, 7.757, 24.378], [7.996, 0.82, 19.137], [1.425, 6.005, 24.798], [5.644, 9.436, 20.909], [1.425, 2.512, 24.791], [8.302, 2.512, 21.235], [4.127, 7.916, 15.118], [9.543, 4.076, 20.562], [2.861, 6.01, 23.267], [8.111, 9.51, 23.276], [4.228, 2.511, 24.736], [1.992, 6.045, 18.723], [6.669, 2.51, 24.796], [2.901, 2.65, 17.419], [8.266, 9.475, 21.118], [8.113, 2.51, 23.274], [6.883, 9.453, 19.34], [2.86, 2.512, 23.262], [5.417, 0.34, 18.746], [3.288, 4.475, 19.153], [9.523, 7.757, 22.794], [5.901, 7.75, 19.028], [6.784, 2.526, 18.902], [4.309, 4.141, 17.375], [4.27, 7.759, 22.784], [7.216, 6.061, 19.211], [1.924, 2.776, 19.434], [0.852, 7.416, 19.769], [6.733, 10.413, 15.631], [5.763, 6.012, 20.941], [5.501, 2.439, 17.321], [1.284, 9.086, 14.569], [2.809, 9.777, 17.132], [4.335, 0.681, 20.697], [3.55, 6.024, 14.8], [1.793, 2.543, 14.321], [5.359, 8.204, 12.384], [5.596, 2.565, 20.45], [6.28, 4.14, 14.24], [7.586, 1.314, 15.991], [3.195, 7.7, 18.954], [0.197, 3.319, 14.881], [8.758, 6.046, 20.927], [0.443, 6.451, 17.238], [9.599, 7.578, 17.203], [2.949, 5.588, 16.876], [8.23, 3.969, 19.077], [4.934, 0.208, 15.76], [5.733, 4.545, 18.746], [8.61, 8.076, 19.004], [0.076, 2.252, 20.184]]}, "structure_after_r2SCAN": {"cell_angstrom": [10.5, 10.5, 30.0], "elements": "O O O O Si Si O Si Si Si Si O O Si O O O O Si O O O Si O O O Si Si O Si Si Si Si O O O O Si O O O Si O Si O O O O Si O O O O O O Si Si O Si O O O O O Si O O O O Si O O Hf O O O O O O O O O O O O O O Hf O Hf O Hf O O Hf O O O O O Hf Hf O Hf O O O O O Hf O Hf Hf Hf O Hf O Hf O Hf O O O O O O Hf Hf Hf O Hf O O O Hf Hf Hf O O O O Hf Hf O Tm Tm O Mo O O O O Tm Tm Mo O O Mo O O O O O Mo O O O O O O", "tags": "11100110101111110100100100100100010101110111101110000011010011101010010111211112112221122211221212112121222222211222121212121112221211212112111211111111111111111111111111", "positions_angstrom": [[1.582, 3.524, 10.648], [2.442, 6.114, 13.024], [2.086, 1.268, 15.26], [1.158, 9.436, 7.278], [10.282, 9.322, 8.084], [6.096, 6.89, 12.539], [1.658, 1.997, 12.595], [3.871, 9.848, 6.592], [9.377, 4.306, 14.178], [7.702, 5.45, 6.543], [3.672, 0.3, 9.478], [3.862, 6.458, 10.67], [2.872, 3.775, 14.542], [8.913, 7.265, 14.105], [9.591, 0.213, 13.868], [9.375, 3.918, 12.599], [6.388, 6.367, 6.344], [10.37, 1.453, 10.664], [8.786, 3.986, 8.936], [4.925, 8.612, 6.422], [10.2, 4.647, 9.274], [4.45, 1.598, 8.913], [5.206, 7.167, 7.105], [8.59, 10.148, 11.505], [5.641, 7.363, 8.67], [8.546, 9.056, 5.504], [2.545, 6.775, 11.59], [4.771, 2.083, 7.4], [7.656, 3.997, 5.809], [1.17, 4.881, 9.86], [1.164, 9.407, 5.666], [3.706, 4.853, 8.0], [9.131, 0.048, 5.907], [4.957, 4.889, 9.074], [3.899, 6.18, 7.064], [8.095, 3.426, 10.288], [9.299, 10.493, 7.536], [8.034, 3.306, 11.882], [7.084, 10.151, 13.872], [5.221, 5.781, 13.409], [9.624, 7.906, 7.623], [10.099, 10.35, 10.917], [1.253, 6.228, 10.734], [8.243, 0.348, 12.942], [4.436, 10.05, 10.68], [0.422, 7.996, 5.258], [2.318, 0.953, 10.129], [6.404, 6.396, 11.01], [5.251, 6.297, 9.864], [3.931, 3.467, 7.168], [6.352, 2.299, 7.268], [4.395, 0.877, 6.357], [0.125, 0.099, 5.2], [2.744, 9.601, 5.407], [0.686, 9.972, 12.045], [1.39, 1.974, 10.945], [9.46, 7.758, 5.988], [9.772, 8.148, 13.088], [7.792, 2.586, 6.614], [8.871, 6.288, 5.767], [6.815, 4.198, 12.456], [7.817, 1.841, 12.53], [7.454, 6.998, 13.454], [8.246, 1.367, 5.625], [4.029, 9.263, 12.061], [8.867, 2.793, 7.825], [-0.03, 9.138, 17.777], [2.251, 5.004, 8.699], [7.91, 5.144, 8.149], [0.138, 9.472, 13.482], [3.472, 9.816, 8.18], [10.398, 9.419, 9.661], [3.796, 1.04, 17.573], [2.7, 8.383, 11.72], [1.188, 9.651, 24.886], [6.999, 9.475, 16.965], [8.089, 6.498, 17.4], [8.977, 8.11, 15.501], [2.932, 6.17, 21.193], [6.43, 6.152, 24.889], [2.524, 0.854, 19.244], [5.448, 2.703, 14.181], [1.502, 7.9, 23.069], [9.245, 9.655, 24.836], [9.242, 6.16, 24.844], [0.045, 9.976, 20.42], [2.864, 2.781, 21.237], [5.283, 0.903, 24.458], [4.032, 4.41, 22.876], [7.874, 6.156, 23.367], [7.911, 3.986, 14.851], [4.271, 7.848, 20.708], [4.032, 0.903, 22.871], [6.758, 4.405, 23.073], [9.146, 0.938, 20.762], [6.757, 0.904, 23.073], [0.495, 4.802, 19.613], [3.988, 6.163, 24.834], [9.673, 5.859, 14.39], [2.791, 9.469, 21.084], [5.286, 4.404, 24.461], [9.539, 8.128, 20.787], [6.756, 7.904, 23.076], [4.355, 4.558, 20.837], [1.505, 0.903, 23.069], [9.284, 0.904, 22.883], [9.244, 2.654, 24.838], [6.431, 9.654, 24.889], [1.503, 4.406, 23.063], [2.62, 9.652, 23.353], [3.989, 9.655, 24.826], [1.664, 9.413, 19.174], [3.065, 9.628, 15.132], [0.04, 0.902, 24.464], [9.284, 4.406, 22.884], [5.282, 7.904, 24.462], [5.235, 4.901, 15.718], [0.04, 4.403, 24.465], [3.717, 10.233, 13.29], [0.038, 7.901, 24.467], [7.809, 0.961, 19.224], [1.186, 6.149, 24.887], [5.444, 9.572, 21.023], [1.187, 2.656, 24.88], [8.065, 2.658, 21.303], [4.01, 8.013, 15.168], [9.356, 4.225, 20.666], [2.623, 6.154, 23.356], [7.872, 9.654, 23.365], [3.99, 2.655, 24.825], [1.806, 6.174, 18.805], [6.431, 2.654, 24.885], [2.768, 2.772, 17.451], [8.065, 9.619, 21.205], [7.874, 2.654, 23.364], [6.679, 9.596, 19.453], [2.622, 2.656, 23.351], [5.22, 0.452, 18.852], [3.097, 4.597, 19.218], [9.285, 7.901, 22.883], [5.699, 7.903, 19.122], [6.624, 2.684, 19.055], [4.165, 4.26, 17.456], [4.032, 7.902, 22.873], [7.03, 6.207, 19.315], [1.717, 2.904, 19.472], [0.645, 7.557, 19.838], [6.612, 10.554, 15.663], [5.536, 6.159, 21.036], [5.368, 2.557, 17.444], [1.219, 9.152, 14.58], [2.68, 9.906, 17.163], [4.118, 0.827, 20.783], [3.44, 6.1, 14.848], [1.652, 2.61, 14.296], [5.291, 8.274, 12.438], [5.374, 2.71, 20.555], [6.151, 4.213, 14.251], [7.459, 1.452, 16.037], [2.989, 7.84, 19.02], [0.052, 3.381, 14.849], [8.555, 6.197, 21.015], [0.253, 6.556, 17.33], [9.423, 7.701, 17.294], [2.803, 5.704, 16.935], [8.061, 4.131, 19.172], [4.808, 0.355, 15.807], [5.556, 4.684, 18.847], [8.428, 8.219, 19.08], [-0.109, 2.407, 20.34]]}, "notes_on_the_results": {"known_limit": "Where our DFT code holds a lanthanide's 4f shell in the core, it uses pslibrary's PAW files with an added f projector. That projector was set by agreement with VASP, so a repeat in VASP isn't wholly independent. "}, "run_times": ["melt and quench of 2 cells with the learned potential PET-MAD, 64 runs (170 atoms): 2,460 to 6,256 s each on 4 vCPUs (AMD EPYC, Intel Xeon).", "r²SCAN relaxation in our DFT code, 127 runs (170 atoms): 142 to 1,276 s each on 16 vCPUs (AMD EPYC, Intel Xeon).", "HSE06 single point in our DFT code, 4 runs (170 atoms): 620 to 1,234 s each on 16 vCPUs (AMD EPYC, Intel Xeon)."]}